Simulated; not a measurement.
{"formula": "Li6Ho(BO3)3", "space_group": "P2_1/c", "property": "electric field gradients and quadrupole couplings", "method": {"name": "r²SCAN", "program": "our DFT code", "known_error": "In our tests on 74 crystals, 83 quadrupole couplings of various elements lay typically 10% from the measured ones, and within 25% four times in five, though small ones can be far off."}, "notes": ["The gradients are for atoms at rest. Vzz is the tensor's principal value of largest size. A coupling is the size of eQVzz/h, for the isotope's tabulated quadrupole moment Q (Stone, IAEA, INDC(NDS)-0833, 2021). A site's number counts its element's sites in the structure's order.", "Any hyperfine field from the 4f moments of Ho is left out.", "The remaining notes are on the crystal's structure and ground state.", "Ho is calculated as trivalent, with its 4f electrons held in the core, so their moment and levels are left out. Its PAW file is pslibrary's, regenerated with an added f projector that was set by agreement with VASP.", "The gap in r²SCAN is usually too narrow, but the 4f levels that are left out, above all Pr's and Tb's, can really lie inside a wide gap, and make the real one narrower still."], "caution": "Some of these results are doubtful; see the notes after them.", "structure": {"cell": {"a": 7.144, "b": 16.285, "c": 6.611, "beta": 105.28}, "sites": [["Li", "4e", 0.0459, 0.03, 0.1705], ["Li", "4e", 0.0609, 0.7049, 0.0457], ["Li", "4e", 0.1936, 0.5347, 0.0557], ["Li", "4e", 0.2154, 0.2058, 0.8657], ["Li", "4e", 0.3643, 0.0531, 0.9166], ["Li", "4e", 0.4291, 0.0037, 0.3236], ["Ho", "4e", 0.4194, 0.6903, 0.8475], ["B", "4e", 0.0599, 0.6155, 0.6892], ["B", "4e", 0.2147, 0.1213, 0.5001], ["B", "4e", 0.4145, 0.6354, 0.3381], ["O", "4e", 0.0363, 0.0884, 0.4141], ["O", "4e", 0.0782, 0.6987, 0.7292], ["O", "4e", 0.1076, 0.0788, 0.9241], ["O", "4e", 0.2237, 0.5685, 0.7711], ["O", "4e", 0.2409, 0.2032, 0.5581], ["O", "4e", 0.3526, 0.6854, 0.1648], ["O", "4e", 0.3818, 0.0744, 0.5401], ["O", "4e", 0.4104, 0.5525, 0.3238], ["O", "4e", 0.491, 0.674, 0.5289]], "relaxed_in": "r²SCAN", "starting_structure": "a measured one from the Crystallography Open Database"}, "values": {"sites": {"Li1": {"Vzz_1e21_V_per_m2": 0.21, "asymmetry": 0.64, "isotope": "7Li", "quadrupole_coupling_size_MHz": 0.203, "highest_NQR_line_MHz": 0.108}, "Li2": {"Vzz_1e21_V_per_m2": 0.114, "asymmetry": 0.38, "isotope": "7Li", "quadrupole_coupling_size_MHz": 0.11, "highest_NQR_line_MHz": 0.056}, "Li3": {"Vzz_1e21_V_per_m2": 0.168, "asymmetry": 0.51, "isotope": "7Li", "quadrupole_coupling_size_MHz": 0.163, "highest_NQR_line_MHz": 0.085}, "Li4": {"Vzz_1e21_V_per_m2": 0.152, "asymmetry": 0.13, "isotope": "7Li", "quadrupole_coupling_size_MHz": 0.147, "highest_NQR_line_MHz": 0.074}, "Li5": {"Vzz_1e21_V_per_m2": 0.23, "asymmetry": 0.7, "isotope": "7Li", "quadrupole_coupling_size_MHz": 0.226, "highest_NQR_line_MHz": 0.122}, "Li6": {"Vzz_1e21_V_per_m2": 0.21, "asymmetry": 0.94, "isotope": "7Li", "quadrupole_coupling_size_MHz": 0.204, "highest_NQR_line_MHz": 0.116}, "Ho": {"Vzz_1e21_V_per_m2": null}, "B1": {"Vzz_1e21_V_per_m2": 2.7, "asymmetry": 0.1, "Vzz_axis": "at 90° to its shortest bond (to O)", "isotope": "11B", "quadrupole_coupling_size_MHz": 2.65, "highest_NQR_line_MHz": 1.33}, "B2": {"Vzz_1e21_V_per_m2": 2.69, "asymmetry": 0.15, "Vzz_axis": "at 90° to its shortest bond (to O)", "isotope": "11B", "quadrupole_coupling_size_MHz": 2.64, "highest_NQR_line_MHz": 1.32}, "B3": {"Vzz_1e21_V_per_m2": 2.73, "asymmetry": 0.15, "Vzz_axis": "at 89° to its shortest bond (to O)", "isotope": "11B", "quadrupole_coupling_size_MHz": 2.68, "highest_NQR_line_MHz": 1.35}, "O1": {"Vzz_1e21_V_per_m2": -5.37, "asymmetry": 0.81, "isotope": "17O", "quadrupole_coupling_size_MHz": 3.33, "highest_NQR_line_MHz": 0.907}, "O2": {"Vzz_1e21_V_per_m2": -5.12, "asymmetry": 0.85, "isotope": "17O", "quadrupole_coupling_size_MHz": 3.17, "highest_NQR_line_MHz": 0.859}, "O3": {"Vzz_1e21_V_per_m2": -5.01, "asymmetry": 0.87, "isotope": "17O", "quadrupole_coupling_size_MHz": 3.1, "highest_NQR_line_MHz": 0.838}, "O4": {"Vzz_1e21_V_per_m2": 4.13, "asymmetry": 0.99, "isotope": "17O", "quadrupole_coupling_size_MHz": 2.56, "highest_NQR_line_MHz": 0.677}, "O5": {"Vzz_1e21_V_per_m2": -5.18, "asymmetry": 0.85, "isotope": "17O", "quadrupole_coupling_size_MHz": 3.21, "highest_NQR_line_MHz": 0.87}, "O6": {"Vzz_1e21_V_per_m2": 4.98, "asymmetry": 0.96, "isotope": "17O", "quadrupole_coupling_size_MHz": 3.08, "highest_NQR_line_MHz": 0.821}, "O7": {"Vzz_1e21_V_per_m2": -4.7, "asymmetry": 0.84, "isotope": "17O", "quadrupole_coupling_size_MHz": 2.91, "highest_NQR_line_MHz": 0.79}, "O8": {"Vzz_1e21_V_per_m2": -6.14, "asymmetry": 0.54, "isotope": "17O", "quadrupole_coupling_size_MHz": 3.8, "highest_NQR_line_MHz": 1.08}, "O9": {"Vzz_1e21_V_per_m2": 4.61, "asymmetry": 0.93, "isotope": "17O", "quadrupole_coupling_size_MHz": 2.85, "highest_NQR_line_MHz": 0.763}}}, "ground_state": {"method": "r²SCAN", "program": "our DFT code", "energy_above_hull_meV_per_atom": 2, "magnetic_order_without_4f_moments": "none"}, "notes_on_the_results": {"notes": ["In 10²¹ V/m², Vzz comes out as +9.75 (asymmetry 0.43) at Ho. That isn't given as a value, since the 4f electrons are frozen as a round shell, which leaves out their own gradient.", "By Löwdin's projections, B1's p orbital along the axis of Vzz holds 0.57 electrons, and the two across it 0.66 each on average; B2's p orbital along the axis of Vzz holds 0.58 electrons, and the two across it 0.66 each on average; B3's p orbital along the axis of Vzz holds 0.55 electrons, and the two across it 0.65 each on average. These counts move charge from anions to cations, so they compare only between sites with like neighbours, and to about 0.03 electron. In our tests an imbalance of under 0.2 electron followed the gradient poorly.", "Where the asymmetry is near 1, Vzz's sign and axis say little."]}, "run_times": {"this_property": ["Our DFT code, r²SCAN single point with electric field gradients (76 atoms, 60 k-points): 33 s on 16 vCPUs (AMD EPYC).", "Our DFT code, r²SCAN single point (76 atoms, 60 k-points): 51 s on 16 vCPUs (AMD EPYC).", "Together these used 22 vCPU-minutes."]}}